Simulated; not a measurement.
{"formula": "BaMgSbF", "space_group": "P4/nmm", "property": "Mössbauer parameters", "of": {"nucleus": "121Sb"}, "method": {"name": "r²SCAN+rVV10", "program": "dft", "known_error": "In our tests its isomer shifts missed 16 measured ones by 0.5 mm/s on average, and its quadrupole couplings missed 83 measured ones of various elements, three of them Sb's, by 10% in the median."}, "notes": ["The parameters are for atoms at rest. Velocities are for the γ ray of 37.13 keV. The coupling is eQVzz, for the ground level's tabulated quadrupole moment Q of −543 mb (Stone, IAEA, INDC(NDS)-0833, 2021).", "The isomer shift is against InSb, from the density at the nucleus by a straight line that is fitted to the measured shifts of 16 sites. In our tests that line put InSb itself at +0.47 mm/s, and not at zero. How well it ranks similar crystals hasn't been tested.", "Spin–orbit coupling is left out, which can move the gradients at and beside Sb. In our tests it moved some heavy elements' by next to nothing, and Bi's in Bi₂Se₃ by over half.", "The remaining notes are on the crystal's structure and ground state.", "The gap in r²SCAN+rVV10 is typically 20 to 30% too narrow, by our tests.", "With spin–orbit coupling a gap in r²SCAN+rVV10 is usually too narrow, so it needn't be nearer the real one than the gap without."], "values": {"sites": {"Sb": {"isomer_shift_mm_per_s": 1.25, "quadrupole_coupling_mm_per_s": -0.25, "Vzz_1e21_V_per_m2": 0.58, "asymmetry": 0, "Vzz_axis": "along c"}}}, "structure": {"origin_choice": 2, "cell": {"a": 4.596, "c": 9.705}, "sites": [["Ba", "2c", 0.25, 0.25, 0.3616], ["Mg", "2a", 0.75, 0.25, 0], ["Sb", "2c", 0.25, 0.25, 0.8225], ["F", "2b", 0.75, 0.25, 0.5]], "relaxed_in": "r²SCAN+rVV10", "starting_structure": "a calculated one, made by putting other elements into a structure from the Materials Project or the Crystallography Open Database and relaxing it with the learned potential PET-OMat"}, "ground_state": {"method": "r²SCAN+rVV10", "program": "dft", "energy_above_hull_meV_per_atom": 0, "magnetic_order": "none"}, "notes_on_the_results": {"notes": ["By Löwdin's projections, Sb's valence shell holds 1.67 s and 4.60 p electrons, of which the p orbital along the axis of Vzz holds 1.54 electrons, and the two across it 1.53 each on average. These counts move charge from anions to cations, so they compare only between sites with like neighbours, and to about 0.03 electron. In our tests an imbalance of under 0.2 electron followed the gradient poorly. In a few test crystals an s electron was worth about −19 mm/s of shift, and a p electron +1."]}, "run_times": {"this_property": ["r²SCAN+rVV10 single point with electric field gradients (8 atoms, 192 k-points): 7 s on 4 vCPUs (AMD EPYC).", "r²SCAN+rVV10 single point (8 atoms, 192 k-points): 9 s on 4 vCPUs (AMD EPYC).", "Together these used 64 vCPU-seconds."]}}